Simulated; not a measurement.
{"formula": "La8GeP5", "space_group": "I-4", "property": "electric field gradients and quadrupole couplings", "method": {"name": "r²SCAN+rVV10", "program": "dft", "known_error": "In our tests on 74 crystals, none a known magnet or with a U, 83 quadrupole couplings lay typically 10% from the measured ones, but small ones can be far off, and in four salts with nearly degenerate d orbitals Fe's Mössbauer splittings were mostly 1.6 to 3 times too large."}, "notes": ["The gradients are for atoms at rest. Vzz is the tensor's principal value of largest size. A coupling is the size of eQVzz/h, for the isotope's tabulated quadrupole moment Q (Stone, IAEA, INDC(NDS)-0833, 2021). A site's number counts its element's sites in the structure's order.", "The gradients are those of the magnetic state, whose order, uneven filling of the orbitals or slight distortion can give a site a gradient or an asymmetry that the structure's symmetry forbids. Where it makes a site's atoms differ, the largest is given. An NQR line leaves out the hyperfine field of that order, which would split it."], "caution": "Some of these results are doubtful; see the notes after them.", "values": {"sites": {"La1": {"Vzz_1e21_V_per_m2": -7.17, "asymmetry": 0.9, "Vzz_axis": "at 50° to its shortest bond (to P)", "isotope": "139La", "quadrupole_coupling_size_MHz": 35.7, "highest_NQR_line_MHz": 7.0}, "La2": {"Vzz_1e21_V_per_m2": -6.95, "asymmetry": 0.17, "Vzz_axis": "at 62° to its shortest bond (to P)", "isotope": "139La", "quadrupole_coupling_size_MHz": 34.6, "highest_NQR_line_MHz": 7.4}, "Ge": {"Vzz_1e21_V_per_m2": 1.92, "asymmetry": 0.0, "isotope": "73Ge", "quadrupole_coupling_size_MHz": 9.09, "highest_NQR_line_MHz": 1.51}, "P1": {"Vzz_1e21_V_per_m2": 1.89, "asymmetry": 0.0}, "P2": {"Vzz_1e21_V_per_m2": 2.44, "asymmetry": 0.11}}}, "structure": {"cell": {"a": 9.056, "c": 9.02}, "sites": [["La", "8g", 0.0611, 0.3252, 0.9387], ["La", "8g", 0.0684, 0.1852, 0.3087], ["Ge", "2a", 0, 0, 0], ["P", "2c", 0, 0.5, 0.25], ["P", "8g", 0.128, 0.2452, 0.6255]], "relaxed_in": "r²SCAN+rVV10", "starting_structure": "a calculated one from the Alexandria database"}, "ground_state": {"method": "r²SCAN+rVV10", "program": "dft", "energy_above_hull_meV_per_atom": 22, "magnetic_order": "ferromagnetic", "kind_of_order_is_decided_in_this_method": false}, "notes_on_the_results": {"notes": ["At Ge, P1 and P2, a coarser mesh of k-points may change the gradient by up to a quarter, or by 0.04 × 10²¹ V/m² where it is small.", "Where the asymmetry is near 1, Vzz's sign and axis say little.", "The remaining notes are on the crystal's structure and ground state.", "DFT often gives a metal weak moments that the real one lacks, so this one's may not be real."]}, "run_times": {"this_property": ["r²SCAN+rVV10 single point with electric field gradients, 2 runs (14 atoms, spin-polarised): 62 s (256 k-points) and 2.0 min (500 k-points) on 16 vCPUs (AMD EPYC)."]}}